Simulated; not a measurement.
{"formula": "Y2Pd5Au", "space_group": "Pbam", "property": "Mössbauer parameters", "of": {"nucleus": "197Au"}, "method": {"name": "r²SCAN", "program": "dft", "known_error": "Those of linear gold(I) were 11 to 38% too small, and those of square-planar gold(III) up to 1.9 mm/s off, most of all where the measured one is near zero."}, "notes": ["Spin–orbit coupling is left out, which can move the gradients at and beside Au. In our tests it moved some heavy elements' by next to nothing, and Bi's in Bi₂Se₃ by over half.", "The line was fitted to shifts from −1.47 to +2.45 mm/s, so one outside that range may be further off."], "values": {"sites": {"Au": {"isomer_shift_mm_per_s": null, "quadrupole_splitting_mm_per_s": -1.91, "Vzz_1e21_V_per_m2": -18.0, "asymmetry": 0.12, "Vzz_axis": "at 46° to its shortest bond (to Pd)"}}}, "structure": {"cell": {"a": 5.792, "b": 11.585, "c": 4.156}, "sites": [["Y", "4g", 0.2341, 0.1296, 0], ["Pd", "2b", 0, 0, 0.5], ["Pd", "4g", 0.2393, 0.3771, 0], ["Pd", "4h", 0.0143, 0.7501, 0.5], ["Au", "2d", 0, 0.5, 0.5]], "relaxed_in": "r²SCAN", "starting_structure": "a calculated one from the Alexandria database"}, "ground_state": {"method": "r²SCAN", "program": "dft", "energy_above_hull_meV_per_atom": 0, "magnetic_order": "none"}, "notes_on_the_results": {"notes": ["The parameters are for atoms at rest. Velocities are for the γ ray of 77.3 keV. The splitting has the sign of eQVzz, for the ground level's tabulated quadrupole moment Q of +547 mb (Stone, IAEA, INDC(NDS)-0833, 2021).", "At Au the isomer shift comes out as +3.24 mm/s.", "By Löwdin's projections in the DFT code, Au's d orbitals hold 9.63 electrons, and dxy + dx²−y² − (dxz + dyz)/2 − dz² is −0.03, with z along the axis of Vzz. These counts move charge from anions to cations, so they compare only between sites with like neighbours, and to about 0.03 electron. A positive imbalance makes Vzz more positive, but uneven p orbitals, which aren't counted, often outweigh it.", "The isomer shift is against a source in Pt, from the density at the nucleus by a straight line that is fitted to the measured shifts of 12 sites. It misses those by nearly a fifth of their range, so the shift isn't given as a value."]}, "run_times": {"this_property": ["r²SCAN single point with electric field gradients (16 atoms, 640 k-points): 4.8 min on 4 vCPUs (Intel Xeon).", "r²SCAN single point with electric field gradients on a coarser k-mesh as a check (16 atoms, 288 k-points): 1.9 min on 4 vCPUs (Intel Xeon).", "r²SCAN single point (16 atoms, 288 k-points): 20 s on 16 vCPUs (AMD EPYC).", "Together these used 32 vCPU-minutes."]}}